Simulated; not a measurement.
{"formula": "SrPt2Sb2", "space_group": "I4/mmm", "property": "band gap", "method": {"name": "HSE06, without phonons or spin–orbit coupling, but for the values that name the coupling", "program": "dft", "known_error": "In our tests HSE06 closed several narrow gaps, of up to 0.3 eV, and an optical one of 0.75 eV. A zero can also be false where the real crystal has a lower symmetry."}, "caution": "The crystal's structure or ground state is in some doubt; see the notes after the results.", "structure": {"cell": {"a": 4.746, "c": 10.719}, "sites": [["Sr", "2a", 0, 0, 0], ["Pt", "4d", 0, 0.5, 0.25], ["Sb", "4e", 0, 0, 0.3625]], "relaxed_in": "r²SCAN", "starting_structure": "a guess, made by putting other elements into another crystal's structure, and relaxing or resizing it with learned potentials"}, "values": {"band_gap_eV": 0.0, "band_gap_with_spin_orbit_eV": 0.0}, "measured": ["Measured on SrPt2Sb2 (phase not stated): band gap 0 eV (a metal, no gap)."], "ground_state": {"method": "r²SCAN", "program": "dft", "energy_above_hull_meV_per_atom": 100, "band_gap_eV": 0.0, "band_gap_with_spin_orbit_eV": 0.0, "magnetic_order": "none"}, "notes_on_the_results": {"notes": ["When HSE06 is made self-consistent with spin–orbit coupling, there is still no gap.", "The remaining notes are on the crystal's structure and ground state.", "Another structure of this formula, one built by analogy with a form of SrPd₂Sb₂, in space group P4/nmm, lies 98 meV per atom below the crystal."]}, "run_times": {"this_property": ["HSE06 single point with band energies (5 atoms, 147 k-points, bands at 9 k-points): 15 s on 16 vCPUs (Intel Xeon).", "r²SCAN+SOC single point with band energies (5 atoms, 243 k-points, with a search for the band edges over many further k-points): 14 s on 16 vCPUs (AMD EPYC).", "HSE06+SOC single point with band energies (5 atoms, 147 k-points, bands at 3 k-points): 2.6 min on 16 vCPUs (Intel Xeon).", "Together these used 49 vCPU-minutes."]}}